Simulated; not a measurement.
{"formula": "CaAu7In2Si2", "space_group": "C2/m", "property": "Mössbauer parameters", "of": {"nucleus": "197Au"}, "method": {"name": "r²SCAN", "program": "dft", "known_error": "Those of linear gold(I) were 11 to 38% too small, and those of square-planar gold(III) up to 1.9 mm/s off, most of all where the measured one is near zero."}, "notes": ["Spin–orbit coupling is left out, which can move the gradients at and beside Au and In. In our tests it moved some heavy elements' by next to nothing, and Bi's in Bi₂Se₃ by over half.", "The line was fitted to shifts from −1.47 to +2.45 mm/s, so one outside that range may be further off."], "structure": {"cell": {"a": 6.723, "b": 7.018, "c": 11.064, "beta": 101.95}, "sites": [["Ca", "2a", 0, 0, 0], ["Au", "2b", 0, 0.5, 0], ["Au", "4i", 0.3693, 0, 0.5843], ["Au", "8j", 0.1053, 0.2955, 0.7974], ["In", "4i", 0.1387, 0, 0.3579], ["Si", "4i", 0.2763, 0, 0.7886]], "relaxed_in": "r²SCAN", "starting_structure": "a calculated one from the Alexandria database"}, "values": {"sites": {"Au1": {"isomer_shift_mm_per_s": null, "quadrupole_splitting_mm_per_s": -2.86, "Vzz_1e21_V_per_m2": -26.2, "asymmetry": 0.42, "Vzz_axis": "at 30° to its shortest bond (to Si)"}, "Au2": {"isomer_shift_mm_per_s": null, "quadrupole_splitting_mm_per_s": -2.84, "Vzz_1e21_V_per_m2": -24.8, "asymmetry": 0.71, "Vzz_axis": "at 20° to its shortest bond (to Si)"}, "Au3": {"isomer_shift_mm_per_s": null, "quadrupole_splitting_mm_per_s": -2.61, "Vzz_1e21_V_per_m2": -24.0, "asymmetry": 0.4, "Vzz_axis": "towards a neighbouring Si"}}}, "ground_state": {"method": "r²SCAN", "program": "dft", "energy_above_hull_meV_per_atom": 95, "magnetic_order": "none"}, "notes_on_the_results": {"notes": ["The parameters are for atoms at rest. Velocities are for the γ ray of 77.3 keV. The splitting has the sign of eQVzz, for the ground level's tabulated quadrupole moment Q of +547 mb (Stone, IAEA, INDC(NDS)-0833, 2021). A site's number counts its element's sites in the structure's order.", "At Au1 the isomer shift comes out as +3.25 mm/s.", "At Au2 the isomer shift comes out as +3.16 mm/s.", "At Au3 the isomer shift comes out as +3.85 mm/s.", "By Löwdin's projections in the DFT code, Au1's d orbitals hold 9.67 electrons, and dxy + dx²−y² − (dxz + dyz)/2 − dz² is +0.10, with z along the axis of Vzz; Au2's d orbitals hold 9.69 electrons, and dxy + dx²−y² − (dxz + dyz)/2 − dz² is +0.11, with z along the axis of Vzz; Au3's d orbitals hold 9.64 electrons, and dxy + dx²−y² − (dxz + dyz)/2 − dz² is +0.12, with z along the axis of Vzz. These counts move charge from anions to cations, so they compare only between sites with like neighbours, and to about 0.03 electron. A positive imbalance makes Vzz more positive, but uneven p orbitals, which aren't counted, often outweigh it.", "The isomer shift is against a source in Pt, from the density at the nucleus by a straight line that is fitted to the measured shifts of 12 sites. It misses those by nearly a fifth of their range, so the shift isn't given as a value."]}, "run_times": {"this_property": ["r²SCAN single point with electric field gradients (12 atoms, 768 k-points): 35 s on 16 vCPUs (Intel Xeon).", "r²SCAN single point with electric field gradients on a coarser k-mesh as a check (12 atoms, 384 k-points): 37 s on 4 vCPUs (Intel Xeon).", "r²SCAN single point (12 atoms, 384 k-points): 36 s on 16 vCPUs (Intel Xeon).", "Together these used 21 vCPU-minutes."]}}